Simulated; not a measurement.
{"formula": "Na3Cr(BO3)(PO4)", "space_group": "P2_1/m", "property": "electric field gradients and quadrupole couplings", "method": {"name": "r²SCAN+U (U = 1 eV on Cr)", "program": "dft", "known_error": "In our tests on 74 crystals, none a known magnet or with a U, 83 quadrupole couplings lay typically 10% from the measured ones, but small ones can be far off, and in four salts with nearly degenerate d orbitals Fe's Mössbauer splittings were mostly 1.6 to 3 times too large."}, "notes": ["The gradients are for atoms at rest. Vzz is the tensor's principal value of largest size. A coupling is the size of eQVzz/h, for the isotope's tabulated quadrupole moment Q (Stone, IAEA, INDC(NDS)-0833, 2021). A site's number counts its element's sites in the structure's order.", "The gradients are those of the magnetic state, whose order, uneven filling of the orbitals or slight distortion can give a site a gradient or an asymmetry that the structure's symmetry forbids. Where it makes a site's atoms differ, the largest is given. An NQR line leaves out the hyperfine field of that order, which would split it.", "The remaining notes are on the crystal's structure and ground state.", "In our tests on oxides, the gap in r²SCAN with a U missed measured ones by 0.5 eV on average, and was about as often too wide as too narrow.", "r²SCAN+U can choose the wrong magnetic order, or give one to a crystal that really has none."], "caution": "Some of these results are doubtful; see the notes after them.", "structure": {"cell": {"a": 5.195, "b": 6.472, "c": 8.825, "beta": 91.57}, "sites": [["Na", "2e", 0.2379, 0.25, 0.0714], ["Na", "4f", 0.2494, 0.5044, 0.7433], ["Cr", "2e", 0.7781, 0.25, 0.6651], ["B", "2e", 0.7256, 0.25, 0.9325], ["P", "2e", 0.2818, 0.25, 0.4216], ["O", "2e", 0.1258, 0.25, 0.566], ["O", "2e", 0.5247, 0.25, 0.8236], ["O", "2e", 0.5731, 0.25, 0.464], ["O", "2e", 0.6956, 0.25, 0.082], ["O", "2e", 0.9626, 0.25, 0.8612], ["O", "4f", 0.2154, 0.0614, 0.3211]], "relaxed_in": "r²SCAN+U (U = 1 eV on Cr)", "starting_structure": "a calculated one from the Materials Project"}, "values": {"sites": {"Na1": {"Vzz_1e21_V_per_m2": 1.8, "asymmetry": 0.78, "isotope": "23Na", "quadrupole_coupling_size_MHz": 4.51, "highest_NQR_line_MHz": 2.47}, "Na2": {"Vzz_1e21_V_per_m2": -1.29, "asymmetry": 0.9, "isotope": "23Na", "quadrupole_coupling_size_MHz": 3.24, "highest_NQR_line_MHz": 1.82}, "Cr": {"Vzz_1e21_V_per_m2": 2.54, "asymmetry": 0.5, "isotope": "53Cr", "quadrupole_coupling_size_MHz": 9.23, "highest_NQR_line_MHz": 4.8}, "B": {"Vzz_1e21_V_per_m2": 2.57, "asymmetry": 0.36, "Vzz_axis": "along b", "isotope": "11B", "quadrupole_coupling_size_MHz": 2.52, "highest_NQR_line_MHz": 1.29}, "P": {"Vzz_1e21_V_per_m2": 0.38, "asymmetry": 0.19}, "O1": {"Vzz_1e21_V_per_m2": 9.68, "asymmetry": 0.09, "isotope": "17O", "quadrupole_coupling_size_MHz": 5.99, "highest_NQR_line_MHz": 1.8}, "O2": {"Vzz_1e21_V_per_m2": 4.31, "asymmetry": 0.82, "isotope": "17O", "quadrupole_coupling_size_MHz": 2.67, "highest_NQR_line_MHz": 0.728}, "O3": {"Vzz_1e21_V_per_m2": 9.19, "asymmetry": 0.37, "isotope": "17O", "quadrupole_coupling_size_MHz": 5.69, "highest_NQR_line_MHz": 1.66}, "O4": {"Vzz_1e21_V_per_m2": -5.01, "asymmetry": 0.6, "isotope": "17O", "quadrupole_coupling_size_MHz": 3.1, "highest_NQR_line_MHz": 0.875}, "O5": {"Vzz_1e21_V_per_m2": -3.34, "asymmetry": 0.95, "isotope": "17O", "quadrupole_coupling_size_MHz": 2.07, "highest_NQR_line_MHz": 0.551}, "O6": {"Vzz_1e21_V_per_m2": 9.4, "asymmetry": 0.24, "isotope": "17O", "quadrupole_coupling_size_MHz": 5.82, "highest_NQR_line_MHz": 1.73}}}, "ground_state": {"method": "r²SCAN+U", "program": "dft", "energy_above_hull_meV_per_atom": 17, "magnetic_order": "antiferromagnetic"}, "notes_on_the_results": {"notes": ["By Löwdin's projections, B's p orbital along the axis of Vzz holds 0.60 electrons, and the two across it 0.65 each on average. These counts move charge from anions to cations, so they compare only between sites with like neighbours, and to about 0.03 electron. In our tests an imbalance of under 0.2 electron followed the gradient poorly.", "Where the asymmetry is near 1, Vzz's sign and axis say little."]}, "run_times": {"this_property": ["r²SCAN+U single point with electric field gradients (52 atoms, 60 k-points, spin-polarised): 1.9 min on 16 vCPUs (Intel Xeon).", "r²SCAN+U single point (52 atoms, 60 k-points, spin-polarised): 1.7 min on 16 vCPUs (Intel Xeon).", "Together these used 58 vCPU-minutes."]}}